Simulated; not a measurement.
{"formula": "Li4YNp3Se8", "space_group": "R-3m", "property": "effective masses", "method": {"name": "r²SCAN without spin–orbit coupling or phonons, as the bare bands' conductivity masses, averaged over each edge's carriers at 300 K", "program": "The DFT code and BoltzTraP2 26.3.1", "known_error": "We have no test on magnets or on f bands, whose masses depend strongly on the functional."}, "notes": ["A carrier's mass is the harmonic mean over directions.", "The distance to the next band is the least at one k-point, among the states within 0.1 eV of the edge.", "A density-of-states mass is that of one band with both spins which would hold as many carriers.", "Spin–orbit coupling splits a degenerate valence top, and can make the holes' density-of-states mass lighter.", "The moments are held in their order, which a real crystal may have lost at 300 K. Another order, even of nearly the same energy, can halve or double a heavy mass.", "The calculated cell is nearly 4 copies of a smaller one. That folds the bands, so the next band can be the same one, brought from another wavevector.", "In reality an actinide's 5f bands are much changed by spin–orbit coupling and by correlation, which are left out, so the figures for any edge that is made of them are only a rough guide.", "The remaining notes are on the crystal's structure and ground state.", "A partly filled 5f shell has several states in r²SCAN, and a calculation can end in one that is up to 0.1 eV per atom above the lowest, with another gap and another ranking of the magnetic orders.", "The ground state's moments on neptunium are the spins alone, without the orbital moments that spin–orbit coupling brings. The real moments on neptunium, and their order, may be quite different, or they may vanish.", "r²SCAN puts the filled 5f levels of neptunium too high and the empty ones too low, so the real gap may be much wider than r²SCAN's.", "The ground state's two gaps alone don't show whether spin–orbit coupling has inverted the bands.", "With spin–orbit coupling a gap in r²SCAN is usually too narrow, unless the bands are inverted, so it needn't be nearer the real one than the gap without.", "r²SCAN can choose the wrong magnetic order, or give one to a crystal that really has none."], "caution": "Some of these results are doubtful; see the notes after them.", "structure": {"cell": {"a": 8.312, "c": 19.537}, "sites": [["Li", "3a", 0, 0, 0], ["Li", "9e", 0.5, 0, 0], ["Y", "3b", 0, 0, 0.5], ["Np", "9d", 0.5, 0, 0.5], ["Se", "6c", 0, 0, 0.2529], ["Se", "18h", 0.1637, 0.8363, 0.5849]], "relaxed_in": "r²SCAN", "starting_structure": "a calculated one from the Alexandria database"}, "values": {"electron_mass_mₑ": 0.47, "electron_masses_by_direction_mₑ": {"in the ab plane": 0.42, "along c": 0.63}, "electron_density_of_states_mass_mₑ": 0.39, "effective_density_of_conduction_states_at_300_K_per_cm3": 6e+18, "distance_to_the_next_conduction_band_of_its_spin_eV": 0.02, "distance_to_the_conduction_bottom_of_the_other_spin_eV": 0.43, "hole_mass_mₑ": 1.5, "hole_masses_by_direction_mₑ": {"in the ab plane": 1.0, "along c": 14}, "hole_density_of_states_mass_mₑ": 2.5, "effective_density_of_valence_states_at_300_K_per_cm3": 1e+20, "distance_to_the_next_valence_band_of_its_spin_eV": 0.0, "distance_to_the_valence_top_of_the_other_spin_eV": 1.51}, "ground_state": {"method": "r²SCAN", "program": "dft", "energy_above_hull_meV_per_atom": 11, "magnetic_order": "ferromagnetic", "kind_of_order_is_decided_in_this_method": false}, "notes_on_the_results": {"notes": ["Spin–orbit coupling, which is left out, takes much of r²SCAN's gap, so the real masses may be far from these, and even several times lighter.", "Two bands of one spin meet at the valence top, to within 5 meV.", "The gap of these bands, 0.57 eV, is well under HSE06's, 1.42, so their edges may be other states than the real ones, or have other shapes.", "The remaining notes are on the crystal's structure and ground state.", "The magnetic order is undecided, since the lowest states are too close to rank with confidence.", "The gap depends on the order: in r²SCAN and on the same k-points, another state, with opposed spins and no net moment, has a gap that is 0.17 eV wider."]}, "run_times": {"this_property": ["r²SCAN single point with band energies, 6 runs (16 atoms, 256 k-points, spin-polarised): from 1.8 min (bands at 19 k-points) to 5.5 min (bands at 320 k-points) on 16 vCPUs (Intel Xeon), summing to 20 min.", "BoltzTraP2, band interpolation and Boltzmann transport (16 atoms, 12 bands, 623 irreducible k-points): 12 s on 4 vCPUs (Intel Xeon).", "Together these used 5.3 vCPU-hours."]}}